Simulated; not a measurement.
{"material": "amorphous SiO₂/largely crystalline HfO₂ with an oxide layer of 75% La and 25% Nb", "family": "dipole layers between amorphous silica and largely crystalline hafnia", "design": {"dopant": "Nb", "codopant": "La", "share": 75}, "added_cations_1e14_per_cm2": {"La": 5.44, "Nb": 1.81}, "method": "Learned potentials made this structure. NEP89 quenched the two films, and PET-MAD relaxed them, and then, with every mass set to 25 u, melted the middle of the stack at 5000 K, held it at 3200 K for 4.5 ps, cooled it to 1400 K in 9 ps and then to 100 K, and relaxed it. r²SCAN at 500 eV (PAW, Γ point, dipole correction) then relaxed it for up to 12 steps, towards 0.12 eV/Å. Atoms tagged 0 stayed where the potentials put them, and those tagged 2 moved as one body. The undoped stacks' and crystalline oxides' values were calculated beforehand in the DFT code, with the same PAW files. A threshold shift is the vacuum step of a blank, which is the same stack with a layer of HfO₂, less this stack's.", "check_against_measurements": "This method missed its check: for six elements, differences between mean shifts were 0.32 V off, where 0.25 was allowed and predicting no change gives 0.44. That supports a large change's direction, and not its size. The other quantities are unchecked. No measured shift was compared for Nb.", "limits": "There is no silicon channel, gate metal or fixed charge, and the layer was put at the interface by hand. The potentials have no explicit long-range electrostatics. PET-MAD's energies favour large dipoles more than r²SCAN's do, so it probably exaggerates differences between layers. The slab's free faces can set its gap. The melt's height is fixed by an assumed volume for each oxide, which the added thickness mostly repeats.", "note": "This is one small glass. Its step scatters from glass to glass by 0.6 to 1.2 V, depending on the layer, so only the mean of many is a prediction. A state's shares are as the DFT code divides it among the atoms, and another division would give other shares.", "zero_of_the_shifts": "The blank only adds HfO₂ to HfO₂, which should shift nothing, yet its vacuum step lies 0.26 ± 0.05 V from that of the stack with no layer, for an unknown cause. So the zero of these shifts is unsure by about that much, and those from the blank were mostly more negative than the measured ones.", "threshold_shift_of_all_cells_V": {"mean": -0.548, "standard_error": 0.065, "cells": 128, "mean_from_the_stack_with_no_layer": -0.283}, "r2SCAN": {"vacuum_step_hafnia_less_silica_eV": 0.173, "slab_gap_eV": 3.248, "highest_filled_state_shares": {"Si": 0.0, "O": 0.94, "Hf": 0.05, "La": 0.01, "Nb": 0.0}, "lowest_empty_state_shares": {"Si": 0.0, "O": 0.32, "Hf": 0.04, "La": 0.08, "Nb": 0.57}, "threshold_shift_V": -2.255, "largest_force_left_eV_per_angstrom": 0.794, "dopants": {"La": {"effective_coordination_number": 5.51, "oxygen_bond_angstrom": 2.414, "share_of_its_oxygens_on_Si": 0.45, "share_of_its_oxygens_on_Hf": 0.55}, "Nb": {"effective_coordination_number": 4.62, "oxygen_bond_angstrom": 1.927, "share_of_its_oxygens_on_Si": 0.1, "share_of_its_oxygens_on_Hf": 0.7}}, "Si_O_Si_bridges": 41, "oxygens_on_one_Si": 15, "O_O_bonds": 0}, "structure_from_the_learned_potentials": {"cell_angstrom": [10.5, 10.5, 30.0], "elements": "Si Si Si O O Si O Si O O O O O Si O Si O Si O O O Si O O Si O O O O O Si Si Si O Si Si O Si O O O O Si O Si O O O O O Si Si O O O Si Si O O O Si O O Si O O O O O O O O Hf O O O Hf O O O O O O O O O O O Hf Hf O O O O Hf O Hf Hf Hf Hf Hf O O O O Hf O Hf O Hf Hf O O O O Hf O O Hf O Hf Hf Hf O O Hf Hf O Hf Hf O O O O Hf O O O O O O O O O O La O O O O O Nb O O La O O O La La La O O Nb O La", "tags": "1000001001111010101000100000111111001100000110100011111111101111011010001222122122122221111112211121212112121222112111222112211122122121112212211111111111111111111111", "positions_angstrom": [[9.357, 7.417, 15.14], [4.351, 6.326, 9.03], [2.448, 8.462, 8.182], [2.838, 4.144, 6.342], [7.627, 9.33, 5.484], [5.653, 1.527, 7.931], [5.197, 0.692, 9.293], [7.677, 0.293, 6.178], [6.146, 0.677, 6.612], [4.516, 2.454, 14.805], [8.547, 6.021, 14.901], [4.314, 6.197, 10.628], [0.408, 7.074, 15.331], [7.079, 5.138, 6.284], [3.886, 10.268, 15.015], [1.261, 4.443, 6.591], [2.239, 4.73, 10.532], [0.442, 7.311, 6.532], [3.747, 9.31, 10.994], [1.574, 8.473, 6.798], [0.241, 3.421, 5.79], [9.214, 2.897, 6.107], [10.43, 3.392, 10.249], [8.537, 1.519, 5.448], [8.112, 7.9, 6.114], [5.745, 7.101, 8.872], [7.882, 7.853, 7.735], [10.353, 6.924, 7.983], [9.364, 2.913, 12.56], [1.363, 9.333, 12.256], [9.858, 7.304, 9.55], [8.399, 9.839, 13.813], [9.358, 10.288, 10.904], [9.711, 8.892, 10.127], [7.291, 6.694, 8.724], [4.309, 4.074, 7.02], [5.641, 0.584, 13.205], [4.341, 0.992, 14.086], [3.362, 9.729, 8.53], [4.557, 2.524, 7.332], [8.149, 4.062, 5.722], [8.451, 0.153, 7.596], [8.473, 1.536, 8.464], [8.255, 10.093, 12.136], [3.822, 0.003, 9.851], [7.405, 5.312, 7.876], [0.16, 6.099, 10.299], [3.285, 7.091, 8.096], [7.002, 2.208, 8.534], [9.685, 7.836, 5.68], [2.248, 8.542, 11.235], [0.065, 2.478, 11.585], [1.671, 8.322, 9.664], [4.548, 2.714, 11.658], [8.322, 6.767, 9.933], [1.878, 9.278, 17.48], [3.069, 2.083, 11.73], [8.598, 0.947, 9.982], [2.849, 1.188, 10.368], [4.376, 4.826, 8.455], [3.091, 5.67, 11.548], [9.372, 8.527, 13.915], [1.595, 2.742, 12.102], [0.801, 4.687, 9.789], [0.984, 4.418, 8.211], [3.078, 1.098, 13.052], [2.44, 7.096, 11.964], [9.368, 2.627, 7.704], [5.646, 8.24, 16.771], [7.318, 6.586, 5.549], [1.026, 5.926, 5.954], [5.529, 4.662, 6.094], [1.384, 9.819, 20.481], [3.909, 6.265, 22.73], [6.396, 1.019, 24.489], [3.909, 9.765, 22.732], [7.104, 9.558, 16.925], [6.438, 6.266, 22.532], [1.191, 6.261, 22.553], [7.766, 4.543, 20.338], [6.395, 4.517, 24.487], [3.597, 1.012, 24.55], [6.469, 0.939, 16.556], [8.836, 8.013, 24.553], [1.151, 4.512, 24.509], [6.396, 8.022, 24.482], [9.166, 2.758, 22.738], [7.786, 6.702, 18.668], [6.908, 9.898, 20.445], [4.353, 8.214, 18.854], [5.611, 9.924, 18.788], [2.801, 3.821, 20.294], [9.126, 0.632, 14.4], [6.438, 9.772, 22.528], [2.448, 6.263, 24.133], [3.314, 2.538, 17.829], [4.201, 4.263, 18.954], [1.312, 6.186, 16.844], [10.283, 1.01, 23.033], [6.834, 2.84, 20.513], [7.689, 9.764, 24.117], [2.606, 7.766, 17.408], [1.193, 9.764, 22.552], [2.463, 5.038, 18.124], [5.066, 6.213, 18.768], [2.448, 2.761, 24.132], [5.369, 8.044, 20.675], [10.28, 4.51, 23.035], [5.599, 2.688, 18.877], [7.689, 6.263, 24.12], [2.448, 9.763, 24.133], [9.165, 9.761, 22.736], [0.068, 8.138, 20.83], [7.862, 3.591, 16.671], [6.44, 2.762, 22.53], [1.129, 2.666, 20.454], [0.654, 2.48, 18.472], [5.249, 0.959, 20.869], [7.688, 2.76, 24.119], [3.596, 8.013, 24.549], [5.027, 4.515, 23.014], [4.09, 4.555, 14.725], [6.706, 6.27, 20.371], [1.193, 2.757, 22.551], [3.911, 2.764, 22.734], [9.299, 8.029, 19.144], [4.216, 1.059, 19.076], [7.831, 1.142, 20.469], [5.026, 8.017, 23.011], [5.028, 1.015, 23.013], [3.222, 10.038, 18.05], [1.152, 8.014, 24.51], [8.835, 4.51, 24.551], [2.44, 4.788, 15.618], [10.282, 8.013, 23.035], [0.165, 4.474, 16.709], [0.126, 0.925, 20.945], [1.027, 2.235, 15.537], [1.152, 1.014, 24.51], [8.838, 1.009, 24.552], [0.148, 4.374, 20.908], [9.166, 6.262, 22.741], [3.595, 4.514, 24.548], [2.59, 0.993, 20.223], [5.235, 4.183, 16.573], [1.025, 0.107, 14.15], [0.162, 6.685, 18.417], [0.027, 0.824, 11.417], [0.662, 9.403, 18.595], [7.073, 9.391, 14.655], [8.16, 9.635, 18.622], [1.574, 3.156, 17.049], [1.285, 9.703, 16.093], [5.141, 6.229, 14.829], [6.88, 6.028, 16.711], [7.935, 8.079, 20.716], [2.807, 8.335, 20.128], [5.26, 4.571, 20.81], [6.777, 2.096, 12.082], [4.975, 8.422, 14.354], [1.572, 6.101, 20.27], [8.61, 8.124, 16.45], [7.048, 2.999, 14.274], [6.385, 2.718, 16.035], [3.52, 4.91, 12.869], [9.448, 3.631, 14.858]]}, "structure_after_r2SCAN": {"cell_angstrom": [10.5, 10.5, 30.0], "elements": "Si Si Si O O Si O Si O O O O O Si O Si O Si O O O Si O O Si O O O O O Si Si Si O Si Si O Si O O O O Si O Si O O O O O Si Si O O O Si Si O O O Si O O Si O O O O O O O O Hf O O O Hf O O O O O O O O O O O Hf Hf O O O O Hf O Hf Hf Hf Hf Hf O O O O Hf O Hf O Hf Hf O O O O Hf O O Hf O Hf Hf Hf O O Hf Hf O Hf Hf O O O O Hf O O O O O O O O O O La O O O O O Nb O O La O O O La La La O O Nb O La", "tags": "1000001001111010101000100000111111001100000110100011111111101111011010001222122122122221111112211121212112121222112111222112211122122121112212211111111111111111111111", "positions_angstrom": [[9.65, 6.466, 14.648], [4.351, 6.326, 9.03], [2.448, 8.462, 8.182], [2.838, 4.144, 6.342], [7.627, 9.33, 5.484], [5.653, 1.527, 7.931], [5.23, 0.63, 9.253], [7.677, 0.293, 6.178], [6.146, 0.677, 6.612], [4.824, 1.542, 14.655], [8.893, 5.035, 14.477], [4.2, 6.371, 10.622], [0.705, 6.111, 14.871], [7.079, 5.138, 6.284], [4.106, 9.374, 14.309], [1.261, 4.443, 6.591], [2.234, 4.807, 10.676], [0.442, 7.311, 6.532], [3.433, 9.413, 10.982], [1.574, 8.473, 6.798], [0.241, 3.421, 5.79], [9.214, 2.897, 6.107], [10.441, 3.527, 10.33], [8.537, 1.519, 5.448], [8.112, 7.9, 6.114], [5.745, 7.101, 8.872], [7.882, 7.853, 7.735], [10.353, 6.924, 7.983], [9.441, 2.281, 12.407], [0.73, 9.336, 11.804], [9.824, 7.284, 9.495], [8.739, 9.108, 13.591], [9.74, 10.172, 10.798], [9.683, 8.873, 9.801], [7.291, 6.694, 8.724], [4.309, 4.074, 7.02], [5.677, 0.133, 12.498], [4.537, 0.276, 13.645], [3.362, 9.729, 8.53], [4.557, 2.524, 7.332], [8.149, 4.062, 5.722], [8.451, 0.153, 7.596], [8.473, 1.536, 8.464], [8.687, 9.892, 12.072], [3.808, 0.053, 9.847], [7.405, 5.312, 7.876], [0.183, 6.156, 10.283], [3.285, 7.091, 8.096], [7.002, 2.208, 8.534], [9.685, 7.836, 5.68], [1.978, 8.609, 11.09], [0.184, 2.333, 11.393], [1.58, 8.284, 9.54], [4.378, 2.866, 12.29], [8.314, 6.714, 9.934], [2.492, 8.126, 17.176], [3.063, 1.992, 11.909], [8.63, 0.847, 9.978], [3.13, 1.431, 10.37], [4.376, 4.826, 8.455], [3.035, 5.865, 11.646], [9.552, 7.665, 13.474], [1.594, 2.634, 12.182], [0.848, 4.756, 9.813], [0.984, 4.418, 8.211], [3.098, 0.71, 12.915], [2.25, 7.272, 11.965], [9.368, 2.627, 7.704], [6.055, 7.262, 16.415], [7.318, 6.586, 5.549], [1.026, 5.926, 5.954], [5.529, 4.662, 6.094], [1.96, 8.803, 20.115], [4.514, 5.221, 22.346], [7.002, -0.026, 24.105], [4.514, 8.72, 22.348], [7.489, 8.626, 16.58], [7.044, 5.221, 22.148], [1.797, 5.217, 22.169], [8.358, 3.514, 19.971], [7.001, 3.472, 24.102], [4.202, -0.033, 24.166], [6.575, -0.057, 16.399], [9.441, 6.968, 24.168], [1.756, 3.467, 24.125], [7.002, 6.977, 24.098], [9.771, 1.714, 22.354], [8.312, 5.716, 18.306], [7.501, 8.894, 20.084], [4.926, 7.145, 18.54], [6.185, 8.835, 18.466], [3.35, 2.857, 19.886], [9.55, -0.34, 14.52], [7.043, 8.728, 22.144], [3.053, 5.218, 23.749], [3.83, 1.475, 17.457], [4.73, 3.267, 18.524], [1.725, 5.221, 16.33], [10.889, -0.034, 22.648], [7.39, 1.837, 20.112], [8.294, 8.719, 23.733], [3.166, 6.597, 17.18], [1.798, 8.719, 22.168], [2.904, 3.962, 17.659], [5.601, 5.182, 18.436], [3.053, 1.716, 23.748], [5.936, 6.975, 20.349], [10.886, 3.465, 22.651], [6.142, 1.703, 18.419], [8.294, 5.218, 23.735], [3.053, 8.718, 23.749], [9.771, 8.716, 22.352], [0.636, 7.113, 20.43], [8.125, 2.592, 16.522], [7.046, 1.717, 22.146], [1.726, 1.647, 20.093], [1.16, 1.532, 18.126], [5.829, -0.043, 20.45], [8.294, 1.715, 23.734], [4.201, 6.968, 24.165], [5.632, 3.47, 22.629], [4.519, 3.742, 14.204], [7.276, 5.224, 20.011], [1.798, 1.712, 22.166], [4.517, 1.719, 22.35], [9.818, 7.044, 18.767], [4.81, 0.002, 18.645], [8.403, 0.139, 20.071], [5.632, 6.972, 22.627], [5.634, -0.03, 22.628], [3.832, 8.947, 17.624], [1.757, 6.969, 24.126], [9.44, 3.465, 24.166], [2.869, 3.843, 15.141], [10.887, 6.968, 22.651], [0.628, 3.52, 16.351], [0.719, -0.102, 20.564], [1.432, 1.247, 15.291], [1.758, -0.03, 24.126], [9.444, -0.036, 24.167], [0.725, 3.331, 20.529], [9.771, 5.218, 22.356], [4.2, 3.47, 24.164], [3.172, -0.043, 19.772], [5.505, 3.334, 16.33], [1.422, -0.768, 14.173], [0.646, 5.731, 17.954], [0.369, 0.892, 10.67], [1.253, 8.414, 18.212], [7.296, 8.733, 14.259], [8.701, 8.643, 18.196], [2.119, 2.216, 16.757], [1.964, 8.31, 15.707], [5.84, 5.206, 14.446], [7.343, 5.058, 16.333], [8.51, 7.079, 20.356], [3.364, 7.324, 19.776], [5.853, 3.502, 20.41], [7.112, 1.641, 11.906], [5.258, 7.365, 14.11], [2.059, 5.095, 19.824], [8.898, 7.179, 15.945], [7.325, 1.992, 14.183], [6.56, 1.764, 15.954], [3.711, 5.417, 13.014], [9.748, 2.494, 14.794]]}, "run_times": ["melt and quench of 2 cells with the learned potential PET-MAD, 64 runs (166 atoms): 2,450 to 6,468 s each on 4 vCPUs (AMD EPYC, Intel Xeon).", "r²SCAN relaxation, 128 runs (166 atoms): 124 to 1,191 s each on 16 vCPUs (AMD EPYC, Intel Xeon).", "HSE06 single point, 4 runs (166 atoms): 526 to 824 s each on 16 vCPUs (AMD EPYC, Intel Xeon)."]}